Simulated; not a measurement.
{"formula": "CaVGe3", "space_group": "P6_3/mmc", "property": "magnetic ground state among collinear orders", "method": {"name": "r²SCAN", "program": "dft", "known_error": "On metals of V to Ni other than oxides and halides in our tests, it told rightly whether a magnet has a net moment or is an antiferromagnet in 82 of 96, made strong magnets' net moments 14% too large on average, and gave moments to 13 of 22 that have no magnetic order. Its competing phases and elements may have used any of our builds. Put on one zero, their energies agreed within 0.13 meV per atom in nine of ten, but about one magnetic run in fifty ended in another state."}, "notes": ["The moments are spins alone, and a site's is that within a sphere whose radius is about 0.4 of its atom's shortest bond.", "Plain r²SCAN's moments in the antiferromagnetic metals that we tested were about right where the measured ones are large, but 1 to 2 μB too high where those are about 2 μB or less. Plain r²SCAN also gives moments, small or large, to many metals that have no magnetic order."], "caution": "Some of these results are doubtful; see the notes after them.", "values": {"magnetic_order": "antiferromagnetic", "kind_of_order_is_decided_in_this_method": false, "net_moment_μB_per_formula_unit": 0.0, "site_moments_μB": {"V": [0.5, -0.5]}, "list_of_orders": [{"order": "the ground state's order (spins opposed in all of the V–V pairs at 2.84 Å and 2/3 at 6.16 Å)", "energy_meV_per_magnetic_atom": -2.9}, {"order": "spins opposed in all of the V–V pairs at 2.84 Å and none at 6.16 Å (0.4 μB on V)", "energy_meV_per_magnetic_atom": -1.3}, {"order": "no moments", "energy_meV_per_magnetic_atom": 0}]}, "structure": {"cell": {"a": 6.152, "c": 5.693}, "sites": [["Ca", "2c", "1/3", "2/3", 0.25], ["V", "2a", 0, 0, 0], ["Ge", "6h", 0.8047, 0.6094, 0.25]], "relaxed_in": "r²SCAN", "starting_structure": "a calculated one from the Alexandria database"}, "ground_state": {"method": "r²SCAN", "program": "dft", "energy_above_hull_meV_per_atom": 69}, "notes_on_the_results": {"notes": ["By their coarse meshes of k-points, the list's energies can be several meV off.", "The magnetic order is undecided, since the lowest states are too close to rank with confidence. The values are for one of them. Spins are opposed in all of the V–V pairs at 2.85 Å. The spins form alternating (102) layers, 2.5 Å apart. Only some starts reach its moments, and DFT often gives such a metal moments that the real one lacks, so this one's may not be real.", "This is the lowest state found from nine collinear starts. The list's distances and energies, per V, are from rougher runs with fewer k-points, on the structure relaxed from parallel spins. With the two compared states relaxed and with the full k-points, this state lies 1.1 meV per V below the state without moments."]}}